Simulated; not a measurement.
{"formula": "SrRhAs", "space_group": "I4_1md", "property": "optical response and colour of a metal", "method": {"name": "r²SCAN", "program": "dft", "known_error": "In our tests on 21 metals, its reflectance near 633 nm missed the measured one by 4 percentage points in the median, but by 19 to 28 in copper, TiN and AuAl₂, and in an earlier test by 38 in VN."}, "notes": ["The spectrum is that of independent particles, without local fields or spin–orbit coupling. The free electrons' damping isn't calculated, but taken as 0.1 eV. The transitions between bands are smeared by 0.1 eV, and their lifetimes, which would smooth peaks and dips, are left out.", "A reflectance is a flat surface's at normal incidence, and the colour is that of its mirror reflection in daylight. They and ε are means over polarisations. The film is free-standing and has that mean ε, and the sunlight is AM1.5G. The sphere is far smaller than the wavelength, and a value for a range is a mean over photon energy.", "The lowest plasmon is taken as the first energy at which ε₁ rises through zero with an ε₂ under 2, or under 5 if that zero is sharp. The strongest peak of energy loss can lie far higher. Over 8 eV ε₁ often grazes zero, so the plasmon can be many eV wide, and another zero could have counted. Its energy hasn't been tested against measurement."], "caution": "The crystal's structure or ground state is in some doubt; see the notes after the results.", "values": {"unscreened_plasma_energy_of_free_electrons_eV": 2.84, "polarisation_of_plasmon_and_onset": "none, as they are those of the mean ε", "lowest_plasmon_eV": 13.45, "interband_onset_eV": null, "reflectance_percent": {"450 nm": 47, "550 nm": 48, "633 nm": 50, "650 nm": 51}, "permittivity_at_633_nm": {"ε1": -4.7, "ε2": 12}, "interband_ε2": {"0.5 eV": 50, "0.75 eV": 27, "1 eV": 28, "1.25 eV": 28, "1.5 eV": 17, "2 eV": 11, "3 eV": 6.1, "5 eV": 4.7}, "plasmonic_quality_−ε1/ε2_at_633_nm": 0.4, "colour_CIELAB": {"L*": 75, "a*": -1, "b*": 2, "C*": 2}, "sunlight_absorbed_by_an_opaque_piece_percent": 48, "daylight_through_a_10_nm_film_percent": 41, "width_of_hyperbolic_range_eV": 0.0, "absorption_of_a_small_sphere_in_water_um2_per_um3": {"400 to 700 nm": 26, "700 to 1350 nm": 7.5}, "mean_interband_ε2_from_800_to_2500_nm": 28}, "structure": {"cell": {"a": 4.392, "c": 14.107}, "sites": [["Sr", "4a", 0, 0, 0], ["Rh", "4a", 0, 0, 0.4119], ["As", "4a", 0, 0, 0.5825]], "relaxed_in": "r²SCAN", "starting_structure": "a calculated one from the Alexandria database"}, "ground_state": {"method": "r²SCAN", "program": "dft", "energy_above_hull_meV_per_atom": 45, "magnetic_order": "none"}, "notes_on_the_results": {"notes": ["The free electrons' plasma energy is 2.84 eV (2.8 across c and 2.9 along c). The mean ε₁ first rises through zero at 0.82 eV, but with an ε₂ of 27 that is too damped to count as a plasmon. The lowest zero that is sharp, or has little loss, is the plasmon at 13.45 eV.", "Up to 8 eV, the mean ε₂ of the transitions between bands has a local peak of 4.8 at 4.8 eV. It is already over 1 at 0.3 eV, the lowest energy that is looked at, so no onset is given. A clear window, in which it stays under 1 just above the plasmon, is looked for only where the plasmon lies under 5 eV.", "At 633 nm, by axis, ε is 1.5 + 9.5i across c and −17 + 16i along c. Depending on the polarisation, it reflects 38% across c and 74% along c, a contrast of 36 points.", "Between 0.5 and 5 eV, a small sphere of it in water absorbs with its most prominent peak at 3.96 eV, where its cross-section for each volume is 53 μm² per μm³ and ε is −0.26 + 5.7i for the polarisation that absorbs most. The sphere's plasmon needs ε₁ near −3.5 and a small ε₂.", "From 1.10 eV to 3.50 eV, ε₁ is negative for one polarisation and positive for another, and that is the widest of several such stretches. But to count as hyperbolic it has to be larger in size than ε₂ in both, and no such range is 0.05 eV wide. Within that stretch it comes nearest at 2.24 eV, where ε is 3.7 + 9.0i across c and −13 + 8.9i along c.", "The remaining notes are on the crystal's structure and ground state.", "The crystal lies 45 meV per atom above another structure of this formula, one from OQMD in space group P2_13."]}, "run_times": {"this_property": ["r²SCAN single point with independent-particle optics (6 atoms, 512 k-points, 103 bands, k·p interpolation between the k-points): 2.0 min on 4 vCPUs (Intel Xeon)."]}}